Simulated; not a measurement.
{"formula": "Ti2CoRh", "space_group": "Fm-3m", "property": "magnetic ground state among collinear orders", "method": {"name": "r²SCAN", "program": "dft", "known_error": "On metals of V to Ni other than oxides and halides in our tests, it told rightly whether a magnet has a net moment or is an antiferromagnet in 82 of 96, made strong magnets' net moments 14% too large on average, and gave moments to 13 of 22 that have no magnetic order. Its competing phases and elements may have used any of our builds. Put on one zero, their energies agreed within 0.13 meV per atom in nine of ten, but about one magnetic run in fifty ended in another state."}, "notes": ["The moments are spins alone, and a site's is that within a sphere whose radius is about 0.4 of its atom's shortest bond.", "The polarisation is averaged over about 0.1 eV.", "Moments that are too large can reverse the polarisation's sign, as they do in iron.", "r²SCAN puts the magnetic metals Cr, Fe and Co too low in energy beside many of their compounds, so one that has been made can seem unstable, most of all where that element is among its competing phases.", "In our tests r²SCAN made most magnetic metals' net moments too large, a few by over half. A weak moment can be several times too large, and even a large one may not be real."], "caution": "Some of these results are doubtful; see the notes after them.", "values": {"magnetic_order": "ferromagnetic", "kind_of_order_is_decided_in_this_method": true, "net_moment_μB_per_formula_unit": 1.65, "magnetisation_T": 0.34, "site_moments_μB": {"Co": 1.56, "Rh": 0.29}, "spin_polarisation_at_fermi_level_percent": 57, "list_of_orders": [{"order": "parallel spins", "energy_meV_per_magnetic_atom": 0}, {"order": "spins opposed in 1/4 of the Co–Co pairs at 4.31 Å and half at 6.10 Å", "energy_meV_per_magnetic_atom": 25}, {"order": "spins opposed in 2/3 of the Co–Co pairs at 4.31 Å and 1/3 at 6.10 Å", "energy_meV_per_magnetic_atom": 28}, {"order": "spins opposed in half of the Co–Co pairs at 4.31 Å and all at 6.10 Å", "energy_meV_per_magnetic_atom": 33}]}, "structure": {"cell": {"a": 6.095}, "sites": [["Ti", "8c", 0.25, 0.25, 0.25], ["Co", "4a", 0, 0, 0], ["Rh", "4b", 0.5, 0.5, 0.5]], "relaxed_in": "r²SCAN", "starting_structure": "a calculated one from the Alexandria database"}, "ground_state": {"method": "r²SCAN", "program": "dft", "energy_above_hull_meV_per_atom": 23}, "notes_on_the_results": {"notes": ["By their coarse meshes of k-points, the list's energies can be several meV off.", "This is the lowest state found from six collinear starts. The list's distances and energies, per Co, are from rougher runs with fewer k-points, on the structure relaxed from parallel spins. With the full k-points, and relaxed only where that promised a gain, the best other state of short period (spins opposed in half of the pairs at 4.31 Å and all at 6.10 Å) lies 36 meV per Co higher. An order that turns over less often, as with two layers up and two down, or unevenly, as with one spin in four, lies closer to parallel spins, at +18.1 meV per Co with the full k-points, but isn't counted as the best other state. At least one more order whose period is longer than the shortest in its direction lies closer too, and isn't counted either. The list leaves out further states, from +39 up."]}}